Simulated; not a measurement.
{"formula": "Tl4UTe5", "space_group": "I4/m", "property": "magnetic ground state among collinear orders", "method": {"name": "r²SCAN+rVV10", "program": "dft", "known_error": "On compounds of Ce, Yb and the actinides in our tests, it told rightly whether a magnet has a net moment or is an antiferromagnet in 29 of 41, and gave moments to 30 of 43 that have no magnetic order. Its competing phases and elements may have used any of our builds. Put on one zero, their energies agreed within 0.13 meV per atom in nine of ten, but about one magnetic run in fifty ended in another state."}, "notes": ["The moments are spins alone, and a site's is that within a sphere whose radius is about 0.4 of its atom's shortest bond.", "A label such as Te1 counts that element's sites, in the structure's order.", "The values with spin–orbit coupling rest on a further run, with no atom moved and the spins started along c. All the others leave it out. A small change in an actinide's spin doesn't show that the coupling matters little.", "The polarisation is averaged over about 0.1 eV.", "A partly filled 5f shell has several states in r²SCAN, and a calculation can end in one that is up to 0.1 eV per atom above the lowest, with another gap and another ranking of the magnetic orders. In our tests, r²SCAN's volumes for metals with moments on uranium ran from 4% too small to 7% too large.", "The moments on uranium are the spins alone, without the orbital moment, which opposes the spin and is usually as large or larger. The real moments on uranium, and their order, may be quite different, and in many such metals they vanish.", "DFT can miss strong correlation in the 5f bands of uranium, so the real states at the Fermi level may be quite different.", "r²SCAN+rVV10 can give a metal moments that are too large, or that the real one lacks, and can choose the wrong order."], "caution": "Some of these results are doubtful; see the notes after them.", "structure": {"cell": {"a": 10.518, "c": 6.223}, "sites": [["Tl", "8h", 0.1947, 0.4022, 0], ["U", "2a", 0, 0, 0], ["Te", "2b", 0, 0, 0.5], ["Te", "8h", 0.0951, 0.7253, 0]], "relaxed_in": "r²SCAN+rVV10", "starting_structure": "a calculated one from the Alexandria database"}, "values": {"magnetic_order": "ferromagnetic", "kind_of_order_is_decided_in_this_method": false, "net_moment_μB_per_formula_unit": 1.74, "magnetisation_T": 0.059, "site_moments_μB": {"U": 2.09, "Te1": -0.09, "Te2": -0.07}, "spin_polarisation_at_fermi_level_percent": 28, "with_spin_orbit": {"sizes_of_spin_moments_μB": {"U": 1.89}, "net_spin_moment_μB_per_formula_unit": 1.63}, "without_it_on_the_same_k_points": {"sizes_of_spin_moments_μB": {"U": 2.09}, "net_spin_moment_μB_per_formula_unit": 1.77}, "list_of_orders": [{"order": "spins opposed in half of the U–U pairs at 6.21 Å and half at 8.06 Å", "energy_meV_per_magnetic_atom": -0.3}, {"order": "parallel spins", "energy_meV_per_magnetic_atom": 0}, {"order": "spins opposed in all of the U–U pairs at 6.21 Å and half at 8.06 Å", "energy_meV_per_magnetic_atom": 1.7}, {"order": "spins opposed in none of the U–U pairs at 6.21 Å and all at 8.06 Å", "energy_meV_per_magnetic_atom": 2.0}]}, "ground_state": {"method": "r²SCAN+rVV10", "program": "dft", "energy_above_hull_meV_per_atom": 65}, "notes_on_the_results": {"notes": ["By their coarse meshes of k-points, the list's energies can be several meV off.", "The magnetic order is undecided, since the lowest states are too close to rank with confidence. One of them has opposed spins and no net moment, and the values are for another. The pairs that Te bridges at over 140° are U–Te–U at 6.22 Å (180°).", "This is the lowest state found from eight collinear starts. The list's distances and energies, per U, are from rougher runs with fewer k-points, on the structure relaxed from parallel spins. The differences below zero are too small for those runs to tell, and the lowest had no final run. The list leaves out further states, from +41 up."]}}